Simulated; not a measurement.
{"series": "abstraction by a radical, as the crystal changes (reaction: H(g) + H* → H₂(g); face: (001)-2×1; cover of the other sites: H; strain: that of growth on Si; at a surface Si atom)", "what_changes": "the crystal", "about": "These values are gathered from the members' own records, and the series may have further members that aren't given here. A pair of members is compared in the methods that have both. The methods disagree on it if two put it in opposite orders, each by more than any stated margin, and it's otherwise too close to tell if one is within that margin. Signs are counted likewise. A percentage is null where the mean size is within the margin. Agreement between methods doesn't show that they're right.", "quantities": [{"quantity": "the largest rise on the whole way from the reactants to the products, any desorption included, in eV", "methods_and_checks": ["Plane-wave PAW DFT on slabs in the DFT code, with no zero-point terms. A learned potential proposed the structures, r²SCAN+rVV10 converged them, and any other method is a single point on those. This sort of step missed our check against measurements. Against 3 measured activation energies for an H atom to take hydrogen from silicon or diamond, with zero-point terms added and the lowest of our mechanisms for each, r²SCAN+rVV10 was off by 0.15 eV on average (131% of their mean size), and too low in each. Most of that error is diamond's, as silicon has almost no barrier. RPBE has no dispersion term, so can put a state that dispersion binds, as it does a large adsorbed molecule, far too high. The methods' agreement is therefore also counted without it. A value “on a cluster” is a hybrid's on the slab, corrected to the named method on a cluster that is cut from it, and so isn't independent of that hybrid's."], "members": [{"member": "Si", "note": "No saddle was found.", "r²SCAN+rVV10": 0.0}, {"member": "Si₀.₅Ge₀.₅", "note": "No saddle was found.", "r²SCAN+rVV10": 0.0}, {"member": "Si₀.₇₅Ge₀.₂₅", "note": "No saddle was found.", "r²SCAN+rVV10": 0.0}]}, {"quantity": "the reaction energy, in eV", "methods_and_checks": ["Plane-wave PAW DFT on slabs in the DFT code, with no zero-point terms. A learned potential proposed the structures, r²SCAN+rVV10 converged them, and any other method is a single point on those. This sort of step missed our check against measurements. Against 3 measured activation energies for an H atom to take hydrogen from silicon or diamond, with zero-point terms added and the lowest of our mechanisms for each, r²SCAN+rVV10 was off by 0.15 eV on average (131% of their mean size), and too low in each. Most of that error is diamond's, as silicon has almost no barrier. RPBE has no dispersion term, so can put a state that dispersion binds, as it does a large adsorbed molecule, far too high. The methods' agreement is therefore also counted without it. A value “on a cluster” is a hybrid's on the slab, corrected to the named method on a cluster that is cut from it, and so isn't independent of that hybrid's."], "members": [{"member": "Si", "r²SCAN+rVV10": -1.16, "CCSD(T) on a cluster": -1.04, "HSE06-D3(BJ)": -1.08, "rev-vdW-DF2": -1.28, "RPBE": -1.22, "ωB97M-V": -0.99}, {"member": "Si₀.₅Ge₀.₅", "r²SCAN+rVV10": -1.15, "CCSD(T) on a cluster": -1.1, "HSE06-D3(BJ)": -1.07, "rev-vdW-DF2": -1.28, "RPBE": -1.22, "ωB97M-V on a cluster": -1.03}, {"member": "Si₀.₇₅Ge₀.₂₅", "r²SCAN+rVV10": -1.16, "CCSD(T) on a cluster": -1.04, "HSE06-D3(BJ)": -1.08, "rev-vdW-DF2": -1.28, "RPBE": -1.22, "ωB97M-V": -0.97}], "agreement": {"margin": 0.03, "all methods but CCSD(T) on a cluster and RPBE and ωB97M-V on a cluster": {"on_each_member's_sign": {"agree": 3, "disagree": 0}, "on_each_pair's_order": {"agree": 0, "disagree": 0, "too_close_to_tell": 3}}, "all methods": {"on_each_member's_sign": {"agree": 3, "disagree": 0}, "on_each_pair's_order": {"agree": 0, "disagree": 0, "too_close_to_tell": 3}}, "HSE06-D3(BJ) against r²SCAN+rVV10": {"on_each_member's_sign": {"agree": 3, "disagree": 0}, "on_each_pair's_order": {"agree": 0, "disagree": 0, "too_close_to_tell": 3}, "mean_difference": 0.08, "mean_absolute_difference_as_percent_of_the_mean_size": 6.9, "mean_absolute_difference_in_changes_between_members_as_percent_of_their_mean_size": null}, "rev-vdW-DF2 against r²SCAN+rVV10": {"on_each_member's_sign": {"agree": 3, "disagree": 0}, "on_each_pair's_order": {"agree": 0, "disagree": 0, "too_close_to_tell": 3}, "mean_difference": -0.123, "mean_absolute_difference_as_percent_of_the_mean_size": 10.7, "mean_absolute_difference_in_changes_between_members_as_percent_of_their_mean_size": null}, "ωB97M-V against r²SCAN+rVV10": {"on_each_member's_sign": {"agree": 2, "disagree": 0}, "on_each_pair's_order": {"agree": 0, "disagree": 0, "too_close_to_tell": 1}, "mean_difference": 0.18, "mean_absolute_difference_as_percent_of_the_mean_size": 15.5, "mean_absolute_difference_in_changes_between_members_as_percent_of_their_mean_size": null}, "CCSD(T) on a cluster against r²SCAN+rVV10": {"on_each_member's_sign": {"agree": 3, "disagree": 0}, "on_each_pair's_order": {"agree": 0, "disagree": 0, "too_close_to_tell": 3}, "mean_difference": 0.0967, "mean_absolute_difference_as_percent_of_the_mean_size": 8.4, "mean_absolute_difference_in_changes_between_members_as_percent_of_their_mean_size": null}, "RPBE against r²SCAN+rVV10": {"on_each_member's_sign": {"agree": 3, "disagree": 0}, "on_each_pair's_order": {"agree": 0, "disagree": 0, "too_close_to_tell": 3}, "mean_difference": -0.0633, "mean_absolute_difference_as_percent_of_the_mean_size": 5.5, "mean_absolute_difference_in_changes_between_members_as_percent_of_their_mean_size": null}}}]}